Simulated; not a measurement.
{"formula": "NiCuP", "space_group": "F-43m", "property": "band gap", "method": {"name": "HSE06, without phonons or spin–orbit coupling", "program": "dft", "known_error": "In our tests HSE06 closed several narrow gaps, of up to 0.3 eV, and an optical one of 0.75 eV. A zero can also be false where the real crystal has a lower symmetry."}, "structure": {"cell": {"a": 5.316}, "sites": [["Ni", "4a", 0, 0, 0], ["Cu", "4b", 0.5, 0.5, 0.5], ["P", "4c", 0.25, 0.25, 0.25]], "relaxed_in": "r²SCAN", "starting_structure": "a calculated one from the Alexandria database"}, "values": {"band_gap_eV": 0.0}, "ground_state": {"method": "r²SCAN", "program": "dft", "energy_above_hull_meV_per_atom": 52, "band_gap_eV": 0.0, "magnetic_order": "none"}, "run_times": {"this_property": ["HSE06 single point with band energies (3 atoms, 7×7×7 k-mesh, bands at 6 k-points): 12 s on 16 vCPUs (AMD EPYC)."]}}